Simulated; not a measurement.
{"material": "amorphous Ta₇₃Ti₂₂Bi₅ oxide", "family": "optical oxide films and glasses", "design": {"base": "Ta", "second": "Bi", "second_percent": 5, "third": "Ti", "third_percent": 22, "fourth": null, "fourth_percent": 0}, "nominal_atomic_percent": {"Bi": 1.5, "O": 70.06, "Ta": 21.86, "Ti": 6.59}, "method": "One cell of this glass, which learned potentials quenched from the melt and DFT then relaxed. One cell's values scatter about the glass's. Springs kept the hot anions from pairing. So fast a quench leaves more disorder than a real glass has, and the composition may really crystallise or unmix. VASP then calculated the cells in r²SCAN+rVV10 at one k-point, without spin. A cell counts as relaxed if no force is over 0.15 eV/Å. A learned potential proposes how the ions follow a strain or a field, and directions in which it slides are pinned. That can leave one cell's modulus a fifth too high. The moduli are Voigt's averages, an upper bound. Neighbours are counted within 1.32 times the cation's usual distance to its three nearest anions, and their means are over the cations. The mean bond length averages each kind of bond's median. The formation energy is from the elements' crystals and molecules, whose runs had their own cutoff and k-meshes, with no correction. The electrons' responses are plain r²SCAN's. The spectrum is of independent electrons on a finer mesh, with the empty bands raised by HSE06's shift. Tauc's line is fitted where α is 30,000 to 200,000 per cm, and no gap is given where it ends well below the cells' lowest transitions. The index is at 633 nm, from ε∞ in a finite field, with that spectrum's dispersion.", "check_against_measurements": {"summary": "Against measurements on dense films and bulk glasses of oxides and oxynitrides, this method's mean error, and its root-mean-square error in a change, were: density 1% low and 5% (45 cases); Young's modulus 18% low and 21% (29 cases); index 1% high and 3% (34 cases); dielectric constant κ 3% low and 37% (76 cases); Tauc gap 13% low and 23% (31 cases, and 1 with no value). Over amorphous materials of all sorts, they were 1% high and 2% for 50 bond lengths, and 1% high and 13% for 53 coordination numbers. No formation energy or thermal conductivity was compared.", "properties": {"density": {"bar": "met", "least_change_taken_as_resolved": "12%"}, "Young's modulus": {"bar": "missed, with an error in a change of 21% (23% among films), against a bar of 11% and 64% for predicting no change", "least_change_taken_as_resolved": "26%"}, "refractive index": {"bar": "missed, with an error in a change of 4.1% among films, against a bar of 3.5% and 19% for predicting no change", "least_change_taken_as_resolved": "7%"}, "dielectric constant κ": {"bar": "missed, with an error in a change of 37% (45% among films), against a bar of 15% and 90% for predicting no change", "least_change_taken_as_resolved": "57%"}, "Tauc gap": {"bar": "missed, with an error in a change of 23%, against a bar of 9% and 39% for predicting no change", "least_change_taken_as_resolved": "26%"}, "mean bond length": {"bar": "missed, with an error in a change of 2.7% among films, against a bar of 2% and 22% for predicting no change", "least_change_taken_as_resolved": "4%"}, "mean coordination number": {"bar": "missed, with an error in a change of 13% (15% among films), against a bar of 10% and 69% for predicting no change", "least_change_taken_as_resolved": "17%"}}}, "atoms_in_the_cell": {"Bi": 1, "O": 68, "Ta": 21, "Ti": 7}, "density_g_per_cm3": 6.832, "mean_coordination": 5.69, "mean_bond_length_angstrom": 1.967, "formation_energy_ev_per_atom": -3.031, "failures": ["It gave no elastic constants. They came out unstable, which this method's noise can cause."], "structure_from_the_learned_potential": {"cubic_cell_side_angstrom": 11.001, "positions_angstrom": {"Bi": [[4.154, 7.408, 10.616]], "O": [[1.178, 5.481, 5.373], [6.852, 10.806, 0.47], [4.499, 1.451, 0.272], [2.357, 0.463, 9.888], [2.575, 5.097, 7.365], [1.391, 10.434, 7.224], [9.322, 1.632, 4.422], [5.394, 0.95, 8.771], [2.948, 9.231, 10.75], [8.332, 7.384, 1.873], [5.225, 9.576, 2.117], [7.913, 0.617, 9.363], [6.25, 4.742, 6.826], [5.592, 4.976, 1.152], [9.991, 10.481, 8.932], [4.294, 6.064, 5.524], [2.183, 5.067, 2.908], [9.981, 10.638, 6.346], [8.875, 9.848, 1.479], [1.44, 8.707, 1.894], [2.911, 2.573, 6.469], [2.446, 6.123, 9.929], [2.261, 2.945, 9.358], [7.497, 5.808, 9.667], [9.889, 4.808, 4.765], [4.835, 4.438, 3.638], [3.444, 3.969, 0.158], [0.534, 7.602, 6.696], [3.471, 6.603, 1.645], [1.344, 3.069, 4.429], [6.74, 10.172, 7.194], [3.097, 2.758, 2.199], [3.765, 10.916, 7.234], [8.523, 4.45, 0.924], [2.371, 7.632, 4.43], [6.3, 7.515, 0.61], [0.154, 6.36, 2.861], [9.511, 7.533, 4.787], [10.977, 10.505, 0.197], [7.178, 9.019, 3.425], [5.684, 1.78, 5.921], [1.031, 0.476, 4.199], [3.855, 0.462, 3.911], [9.103, 1.542, 0.477], [5.097, 9.249, 5.315], [0.806, 2.402, 0.578], [1.186, 8.843, 9.086], [8.821, 6.199, 7.198], [6.6, 3.067, 10.18], [4.712, 3.325, 8.325], [9.815, 6.811, 9.392], [10.482, 3.535, 2.481], [4.942, 5.518, 9.33], [6.384, 7.683, 7.943], [3.317, 8.109, 7.209], [8.154, 1.485, 6.756], [8.268, 3.78, 8.31], [4.588, 9.326, 8.958], [6.729, 0.639, 3.83], [6.87, 6.908, 5.197], [8.093, 8.93, 10.188], [10.496, 4.116, 10.168], [10.933, 4.764, 7.416], [2.251, 0.524, 1.637], [0.208, 2.263, 6.648], [8.962, 8.775, 7.565], [7.231, 3.67, 4.676], [7.112, 5.722, 3.155]], "Ta": [[4.413, 1.696, 7.206], [0.046, 9.254, 7.665], [10.025, 3.14, 0.724], [7.102, 9.085, 1.43], [1.854, 7.089, 2.74], [3.187, 4.63, 9.158], [5.367, 10.306, 3.838], [8.111, 7.606, 8.842], [9.15, 10.699, 10.81], [7.535, 1.907, 5.009], [2.692, 6.711, 6.15], [6.426, 4.363, 8.702], [6.034, 5.244, 5.0], [8.399, 10.852, 7.666], [10.249, 6.218, 5.956], [2.618, 2.136, 0.106], [2.748, 10.016, 8.74], [7.262, 5.791, 1.248], [3.854, 4.564, 2.051], [9.642, 4.986, 8.743], [6.124, 1.267, 10.388]], "Ti": [[0.373, 4.576, 3.637], [2.38, 1.341, 3.331], [5.289, 8.971, 7.269], [1.405, 3.586, 6.264], [1.638, 10.058, 0.695], [8.0, 7.397, 3.805], [10.771, 1.043, 5.389]]}}, "structure_relaxed_by_dft": {"cubic_cell_side_angstrom": 10.97, "positions_angstrom": {"Bi": [[4.163, 7.408, 10.576]], "O": [[1.152, 5.45, 5.365], [6.859, 10.778, 0.501], [4.498, 1.453, 0.314], [2.439, 0.517, 9.781], [2.576, 5.078, 7.324], [1.427, 10.385, 7.182], [9.298, 1.624, 4.361], [5.343, 0.939, 8.783], [2.893, 9.213, 10.718], [8.336, 7.361, 1.888], [5.217, 9.504, 2.095], [7.86, 0.599, 9.322], [6.257, 4.737, 6.804], [5.569, 4.989, 1.171], [9.963, 10.483, 8.881], [4.309, 6.098, 5.502], [2.158, 5.035, 2.939], [9.974, 10.61, 6.296], [8.909, 9.802, 1.457], [1.339, 8.654, 1.901], [2.88, 2.515, 6.472], [2.439, 6.15, 9.865], [2.237, 2.972, 9.319], [7.515, 5.798, 9.652], [9.834, 4.774, 4.776], [4.813, 4.422, 3.643], [3.434, 3.97, 0.153], [0.551, 7.563, 6.69], [3.424, 6.569, 1.646], [1.31, 3.028, 4.449], [6.714, 10.168, 7.125], [3.059, 2.739, 2.19], [3.83, 10.808, 7.175], [8.504, 4.423, 0.949], [2.324, 7.612, 4.419], [6.324, 7.496, 0.58], [0.104, 6.28, 2.836], [9.532, 7.528, 4.786], [10.968, 10.569, 0.161], [7.191, 9.02, 3.429], [5.681, 1.799, 5.919], [1.024, 0.438, 4.156], [3.847, 0.451, 3.897], [9.029, 1.555, 0.452], [5.064, 9.166, 5.281], [0.799, 2.358, 0.559], [1.133, 8.851, 9.088], [8.788, 6.193, 7.206], [6.557, 3.078, 10.18], [4.701, 3.318, 8.286], [9.807, 6.838, 9.377], [10.45, 3.451, 2.5], [4.953, 5.528, 9.311], [6.353, 7.679, 7.922], [3.267, 8.098, 7.214], [8.154, 1.512, 6.723], [8.259, 3.765, 8.34], [4.572, 9.261, 8.961], [6.692, 0.627, 3.815], [6.89, 6.917, 5.218], [8.088, 8.929, 10.141], [10.51, 4.172, 10.2], [10.907, 4.759, 7.422], [2.264, 0.492, 1.617], [0.182, 2.234, 6.651], [8.936, 8.772, 7.52], [7.218, 3.672, 4.631], [7.079, 5.743, 3.165]], "Ta": [[4.4, 1.661, 7.195], [0.044, 9.235, 7.623], [10.002, 3.12, 0.732], [7.124, 9.05, 1.428], [1.808, 7.038, 2.733], [3.193, 4.635, 9.131], [5.353, 10.245, 3.811], [8.084, 7.59, 8.797], [9.122, 10.682, 10.757], [7.512, 1.909, 4.973], [2.677, 6.698, 6.133], [6.415, 4.349, 8.68], [6.032, 5.252, 4.977], [8.384, 10.834, 7.616], [10.227, 6.19, 5.96], [2.619, 2.122, 0.087], [2.744, 9.97, 8.711], [7.253, 5.785, 1.244], [3.829, 4.554, 2.054], [9.628, 4.999, 8.767], [6.117, 1.268, 10.387]], "Ti": [[0.34, 4.539, 3.637], [2.37, 1.316, 3.311], [5.263, 8.981, 7.224], [1.38, 3.543, 6.278], [1.593, 9.996, 0.73], [8.007, 7.397, 3.825], [10.739, 1.051, 5.327]]}}, "run_times": ["melt and quench on the learned potential PET-MAD-S 1.6 (with VASP's single points, to correct its pressure), 6 runs (97 to 100 atoms): 6,281 to 10,776 s each on 4 vCPUs (AMD EPYC).", "r²SCAN+rVV10 relaxation in VASP, 6 runs (97 to 100 atoms): 773 to 5,877 s each on 16 vCPUs (AMD EPYC, Intel Xeon).", "r²SCAN response to a field in VASP, 4 runs (97 to 100 atoms): 1,307 to 2,463 s each on 16 vCPUs (AMD EPYC, Intel Xeon).", "r²SCAN+rVV10 force constants in VASP, 4 runs (97 to 100 atoms): 537 to 1,072 s each on 16 vCPUs (AMD EPYC, Intel Xeon).", "r²SCAN+rVV10 elastic constants in VASP, 5 runs (97 to 100 atoms): 854 to 1,684 s each on 16 vCPUs (AMD EPYC, Intel Xeon).", "HSE06 levels in VASP, 4 runs (97 to 100 atoms): 247 to 451 s each on 16 vCPUs (AMD EPYC).", "r²SCAN optical spectrum in VASP, 4 runs (97 to 100 atoms): 564 to 952 s each on 16 vCPUs (AMD EPYC, Intel Xeon).", "r²SCAN+rVV10 elastic constants in VASP, with no result: 1,179 s on 16 vCPUs (AMD EPYC)."]}